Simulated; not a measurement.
{"film": "amorphous Zn₂SiO₄", "guest": "Ir", "charge": "0", "method": "Plane-wave PAW DFT in our DFT code, at Γ, in fixed periodic cells with one added atom of the guest. Many starts were proposed by a learned potential, and r²SCAN found every structure here, with a cutoff of 330 eV, coarse grids and a held total spin. Energies are single points at those structures, with a free spin and the program's search for lower electronic states, in r²SCAN, r²SCAN+rVV10 and PBEsol at 570 eV, and in HSE06 and DD-PBE0 at 510 eV. (The cutoffs are smooth, and the program's warnings quote their upper ends, 10% higher.) Another method may prefer another site, spin or path than r²SCAN's. DD-PBE0 is PBE0 with 1/ε∞ of exact exchange, here 0.32. A full shell with a wide gap was tested for a magnetic state only in r²SCAN. There is no spin–orbit coupling, and no thermal or zero-point term. A cell's highest filled and lowest empty Kohn–Sham levels are given where they lie at the guest, shifted for its images, which can put them outside the gap.", "cells": "The film is modelled by 5 periodic cells, with no surface, which were chosen from 8 for a low energy and a wide gap. They were quenched from the melt, with springs to keep hot anions from pairing: 5 by the learned potential NEP89, under 1 GPa, at a median of about 8 K/ps. The learned potential PET-MAD-S 1.6 then annealed each briefly and kept whichever of 320 or more local disturbances lowered it, and r²SCAN+rVV10 relaxed it to zero stress. This record uses 2 of them.", "check_against_measurements": "This film and charge haven't been checked. In the method's main check, which it missed, singly charged ions' barriers in SiO₂ and As₂Se₃ were about a quarter too low. Six looser comparisons were from 56% too low to 31% too high, and four disputed or doubtful measurements were missed by factors of 2 to 9.", "known_errors": "Cells' barriers scatter by a median 21% of their mean. A missed chain leaves a barrier too high, and a missed site too low. Searched twice as hard from another seed, 11 barriers under 2.8 eV moved by a mean of 7% (37% at worst). Higher ones are usually too high: 11 moved by a mean of 12% (39% at worst), mostly downwards. The RPA, at r²SCAN's structures, differed from 113 full shells' barriers by a mean of 4%, and VASP's r²SCAN from 14 barriers by 1%. In cells four times as large, 9 barriers at charge +1 moved by a mean of 1.4%, and 3 other saddles weren't found again. Real films have rarer and deeper traps, and other defects, than a few small cells do.", "film_alone": {"atoms_in_a_cell": {"O": 64, "Si": 16, "Zn": 32}, "density_g_per_cm3": 4.56, "r²SCAN_permittivity_at_Γ_as_a_median_of_three_cells": {"static": 9.92, "optical": 3.15}, "gap_at_Γ_eV": {"r²SCAN": 2.85, "r²SCAN+rVV10": 2.79, "PBEsol": 2.27, "HSE06": 4.15, "DD-PBE0": 5.62}}, "definitions": "A cell's barrier is the highest top on the lowest chain of hops found that takes the guest from its lowest site to a site at least 10 Å away, and counts from the lowest site. The search, in r²SCAN, pulled the guest from the low sites in many directions, ran elastic bands between some of them, converged the saddles that mattered, and relaxed to both sides of each. The other methods were run only at the first site and r²SCAN's one or two highest tops, so they can miss their own highest. It's that atom's own barrier, with no field and no other defect. The charge is the whole cell's, and the barrier has no correction for its images. The film's strain energy is that of its atoms as they stand, with the guest taken away, over the untouched film. Its lasting change compares the last site with the first, each emptied and relaxed. Two of the film's atoms count as bonded up to 0.33 Å over their covalent radii's sum, unless both are Si, Ge, B or P and they share two or more N, O or C neighbours. A bond is listed as broken or made only if their distance also changes by over 0.5 Å, and a metal's contacts with metals, Si or Ge aren't listed.", "this_charge's_mean_energy_over_the_stablest_at_mid-gap_eV": {"r²SCAN": 1.28, "HSE06": 1.86}, "mean_barrier_eV": {"r²SCAN": 2.48, "r²SCAN+rVV10": 2.49, "PBEsol": 2.73, "HSE06": 2.51, "DD-PBE0": 2.48}, "methods_spread_percent_of_r²SCAN's": 10, "methods_agree_on_the_cells'_order": false, "rates": {"about": "log₁₀ of the rate a second of such a move, from each method's mean barrier, with an assumed prefactor of 10¹³ a second, no field, and the film and the charge unchanged. An error of 0.2 eV is 1.5 powers of ten at 400 °C.", "100 °C": {"r²SCAN": -20.5, "r²SCAN+rVV10": -20.6, "PBEsol": -23.9, "HSE06": -20.9, "DD-PBE0": -20.5, "r²SCAN's_slowest_and_fastest_cells": [-20.8, -20.2]}, "400 °C": {"r²SCAN": -5.6, "r²SCAN+rVV10": -5.6, "PBEsol": -7.4, "HSE06": -5.8, "DD-PBE0": -5.6, "r²SCAN's_slowest_and_fastest_cells": [-5.7, -5.4]}}, "by_cell": {"cell 1": {"search": "5 paths that a learned potential proposed, 176 pulls and 8 bands met 141 sites and 34 converged saddles, in 8,158 force calls, of which the last 4,027 gained little or nothing.", "barrier_eV": {"r²SCAN": 2.5, "r²SCAN+rVV10": 2.48, "PBEsol": 2.41, "HSE06": 2.56, "DD-PBE0": 2.64}, "r²SCAN": {"lowest_site": {"film's_bonds_changed": {"broken": {"Zn–O": 5}, "made": {"Zn–O": 2}}, "neighbours_Å": "O 1.94, O 1.94, Zn 2.46, Zn 2.51", "guest's_Bader_charge_e": 0.22, "cell's_moment_μB": 1.0, "guest's_Hirshfeld_moment_μB": 0.8, "highest_filled_level": {"over_the_film's_valence_edge_eV": 1.09, "share_on_the_guest": 0.62}, "lowest_empty_level": {"over_the_film's_valence_edge_eV": 2.04, "share_on_the_guest": 0.72}, "film's_strain_energy_eV": 2.96, "atoms_within_3.6_Å_of_the_guest_xyz": "O -1.53 -1.18 0.17; O 1.58 1.03 0.47; Zn -0.64 -0.41 -2.34; Zn -1.97 1.53 -0.31; Zn -0.79 -1.60 2.00; Zn 2.74 -0.08 -0.81; Si 1.61 2.58 -0.03; O 2.39 -1.93 -0.34; O -1.52 1.97 1.90; Si -2.12 -2.39 -0.74; O 0.18 3.28 -0.16; O 0.56 -3.09 1.26; Si 2.15 -2.59 1.08; O -2.19 -0.45 2.79"}, "highest_top": {"distance_from_the_lowest_site_Å": 6.2, "film's_bonds_changed_since_then": {"broken": {"Zn–O": 7}, "made": {"Zn–O": 8}}, "neighbours_Å": "O 1.94, O 2.19, Zn 2.38, O 2.39, Zn 2.61, Zn 2.64", "guest's_Bader_charge_e": 0.19, "cell's_moment_μB": 1.0, "guest's_Hirshfeld_moment_μB": 0.75, "highest_filled_level": {"over_the_film's_valence_edge_eV": 1.53, "share_on_the_guest": 0.74}, "film's_strain_energy_eV": 3.32, "atoms_within_3.6_Å_of_the_guest_xyz": "O 0.66 1.81 -0.20; O -1.64 -0.76 1.24; Zn 2.13 -1.02 -0.28; O 0.11 -2.09 -1.16; Zn -2.19 0.68 -1.24; Zn -1.48 1.05 1.92; Si 0.45 2.12 -1.82; O -2.24 1.90 0.34; O 0.46 -2.59 1.45; Si -1.06 -2.12 1.91; O -1.07 1.90 -2.35; Si -0.81 -1.91 -2.48; O -2.26 -1.29 -2.00; O 1.50 1.22 -2.68; Zn 2.23 2.43 0.73; O 2.90 -1.23 1.54"}, "hops": [{"top_eV": 1.25, "neighbours_at_the_top_Å": "O 2.10, O 2.21, Zn 2.34, O 2.38, Zn 2.40, O 2.52", "next_site_eV": 0.44, "neighbours_there_Å": "O 1.96, O 2.09, Zn 2.35, Zn 2.41, O 2.47", "guest_moves_Å": 2.1, "film's_largest_move_Å": 1.1, "lesser_sites_passed": 2}, {"top_eV": 1.13, "neighbours_at_the_top_Å": "O 1.95, O 2.33, Zn 2.37, Zn 2.45, O 2.60", "next_site_eV": 0.19, "neighbours_there_Å": "O 1.91, O 2.07, Zn 2.43, Zn 2.49", "guest_moves_Å": 0.9, "film's_largest_move_Å": 1.0, "lesser_sites_passed": 1}, {"top_eV": 2.5, "neighbours_at_the_top_Å": "O 2.03, O 2.12, Zn 2.40, O 2.48, Zn 2.60, Zn 2.83", "next_site_eV": 1.85, "neighbours_there_Å": "O 1.97, O 1.97, Zn 2.48, Zn 2.48, Zn 2.54", "guest_moves_Å": 3.7, "film's_largest_move_Å": 1.0, "lesser_sites_passed": 3}, {"top_eV": 2.5, "neighbours_at_the_top_Å": "O 1.94, O 2.19, Zn 2.38, O 2.39, Zn 2.61, Zn 2.64", "next_site_eV": 0.21, "neighbours_there_Å": "O 2.00, O 2.00, Zn 2.45, Zn 3.04", "guest_moves_Å": 4.4, "film's_largest_move_Å": 1.1, "lesser_sites_passed": 4}, {"top_eV": 1.16, "neighbours_at_the_top_Å": "O 2.01, O 2.33, O 2.44, Zn 2.48, Zn 3.05", "next_site_eV": 0.31, "neighbours_there_Å": "O 2.01, O 2.04, Zn 2.40", "guest_moves_Å": 0.6, "film's_largest_move_Å": 1.4}, {"top_eV": 1.0, "neighbours_at_the_top_Å": "O 2.01, O 2.17, Zn 2.40, O 2.44, Zn 2.62", "next_site_eV": 0.53, "neighbours_there_Å": "O 2.06, O 2.07, O 2.15, Zn 2.41, Zn 2.41", "guest_moves_Å": 2.2, "film's_largest_move_Å": 1.1, "lesser_sites_passed": 2}], "film's_bonds_changed_at_the_end": {"broken": {"Zn–O": 1}, "made": {"Zn–O": 1}}, "lasting_change_in_the_film_eV": 0.0}}, "cell 2": {"search": "6 paths that a learned potential proposed, 419 pulls (6 of them drawing together atoms of the film that had lost a bond) and 13 bands met 261 sites and 65 converged saddles, in 18,554 force calls, of which the last 4,965 gained little or nothing.", "barrier_eV": {"r²SCAN": 2.46, "r²SCAN+rVV10": 2.5, "PBEsol": 3.05, "HSE06": 2.46, "DD-PBE0": 2.32}, "r²SCAN": {"lowest_site": {"film's_bonds_changed": {"broken": {"Zn–O": 18, "Si–O": 1}, "made": {"Zn–O": 14, "Si–O": 2}}, "neighbours_Å": "O 2.02, O 2.07, O 2.08, O 2.14, Zn 2.48, Zn 2.62", "guest's_Bader_charge_e": 0.57, "cell's_moment_μB": 1.0, "guest's_Hirshfeld_moment_μB": 0.05, "film's_strain_energy_eV": 3.22, "atoms_within_3.6_Å_of_the_guest_xyz": "O 1.88 -0.67 -0.30; O -1.85 0.92 -0.01; O 0.23 0.92 1.86; O 0.08 -0.78 -1.99; Zn -1.59 -1.58 -1.06; Zn -0.54 -2.21 1.30; Si 1.65 -1.48 -1.86; Zn 2.66 1.12 -0.06; Si -1.79 2.52 -0.20; O -0.69 2.81 -1.35; Si -0.62 0.44 3.18; Zn -3.04 0.07 1.21; O -0.68 -3.19 -0.52; Zn 0.88 2.85 1.63; O -2.54 -1.89 1.59; O 2.01 2.95 0.00; O -0.30 -1.15 3.38"}, "highest_top": {"distance_from_the_lowest_site_Å": 2.5, "film's_bonds_changed_since_then": {"broken": {"Zn–O": 5, "Si–O": 1}, "made": {"Zn–O": 3}}, "neighbours_Å": "O 1.97, O 2.26, O 2.28, Zn 2.35, Zn 2.43", "guest's_Bader_charge_e": 0.22, "cell's_moment_μB": 1.0, "guest's_Hirshfeld_moment_μB": 0.79, "highest_filled_level": {"over_the_film's_valence_edge_eV": 1.97, "share_on_the_guest": 0.73}, "film's_strain_energy_eV": 3.05, "atoms_within_3.6_Å_of_the_guest_xyz": "O 0.93 -1.72 0.27; O -0.21 2.06 0.90; O -1.44 1.00 -1.46; Zn 0.03 -0.85 -2.19; Zn -0.97 -1.94 1.10; O -1.10 0.18 2.67; Si -1.18 1.70 2.20; Zn -1.77 2.50 -0.25; Si 2.37 -1.89 0.99; O 1.98 -0.91 -2.55; Zn -3.20 0.16 -1.35; Zn 1.47 3.11 0.83; O 2.53 2.43 -0.69; O 2.47 -1.09 2.38"}, "hops": [{"top_eV": 2.46, "neighbours_at_the_top_Å": "O 1.97, O 2.26, O 2.28, Zn 2.35, Zn 2.43", "next_site_eV": 0.43, "neighbours_there_Å": "O 1.89, O 2.05, O 2.20, Zn 2.44, Zn 2.46, Zn 2.50", "guest_moves_Å": 5.0, "film's_largest_move_Å": 1.6, "lesser_sites_passed": 10}, {"top_eV": 1.89, "neighbours_at_the_top_Å": "O 2.02, O 2.06, Zn 2.38, O 2.51, Zn 2.66, Zn 2.89", "next_site_eV": 0.2, "neighbours_there_Å": "O 2.07, O 2.08, O 2.38, Zn 2.48, Zn 2.51, Zn 2.98", "guest_moves_Å": 1.6, "film's_largest_move_Å": 1.5, "lesser_sites_passed": 2}, {"top_eV": 2.38, "top_is": "a site with next to no barrier beside it", "neighbours_at_the_top_Å": "O 1.96, O 2.07, Zn 2.40, Zn 2.50, Zn 2.75", "next_site_eV": 0.7, "neighbours_there_Å": "O 1.99, O 2.00, O 2.37, Zn 2.43, Zn 2.51, Zn 2.75", "guest_moves_Å": 2.7, "film's_largest_move_Å": 1.5, "lesser_sites_passed": 4}, {"top_eV": 2.35, "neighbours_at_the_top_Å": "O 1.97, O 2.11, Zn 2.60, Zn 2.63, Zn 2.71, Zn 2.98", "next_site_eV": 1.43, "neighbours_there_Å": "O 2.02, O 2.08, O 2.26, Si 2.41, Zn 2.53, Zn 2.67, Zn 3.06", "guest_moves_Å": 1.8, "film's_largest_move_Å": 1.7}, {"top_eV": 2.25, "neighbours_at_the_top_Å": "O 1.96, O 2.22, Si 2.26, O 2.31, Zn 2.55, Zn 3.22", "next_site_eV": 0.34, "neighbours_there_Å": "O 2.07, O 2.10, O 2.31, Zn 2.43, Zn 2.52, Zn 2.57, O 2.63", "guest_moves_Å": 2.0, "film's_largest_move_Å": 1.0, "lesser_sites_passed": 3}, {"top_eV": 2.0, "neighbours_at_the_top_Å": "O 1.98, O 2.28, O 2.29, Zn 2.39, Zn 2.54, Zn 2.60", "next_site_eV": 0.41, "neighbours_there_Å": "O 1.94, O 2.02, Zn 2.41, Zn 2.50, Zn 2.54", "guest_moves_Å": 2.0, "film's_largest_move_Å": 1.1}], "film's_bonds_changed_at_the_end": {"broken": {"Zn–O": 11, "Si–O": 1}, "made": {"Zn–O": 12}}, "lasting_change_in_the_film_eV": -0.1}}}, "doubts": ["Some of these results are doubtful; see the notes after them."], "notes_on_the_results": {"doubts": ["At the lowest site in cell 2, in r²SCAN, r²SCAN+rVV10, PBEsol, HSE06 and DD-PBE0, an electron lies in the film, away from the guest.", "At the lowest site in cell 2, the program questions the state or energy in HSE06 and DD-PBE0 (gap_may_close)."]}, "run_times": ["further relaxations at one charge, in r²SCAN at the searches' cutoff, in our DFT code, 2 runs (113 atoms): 132 to 146 s each on one H100.", "a stretch of the search for hops, in r²SCAN at the searches' cutoff, in our DFT code, 4 runs (113 atoms): 704 to 3,304 s each on one H100.", "searches for saddles and their ends with a learned potential, and not DFT, 4 runs (113 atoms): 400 to 783 s each on one shared H100.", "saddles from proposed paths, in r²SCAN at the searches' cutoff, in our DFT code, 2 runs (113 atoms): 207 to 256 s each on one H100.", "single points in r²SCAN, with the search for lower states, in our DFT code, 8 runs (112 to 113 atoms): 126 to 545 s each on 8 vCPUs (AMD EPYC 9755).", "single points in r²SCAN, then r²SCAN+rVV10, then PBEsol, with the search for lower states, in our DFT code, 6 runs (113 atoms): 170 to 260 s each on 8 vCPUs (AMD EPYC 9755).", "single points in HSE06, then DD-PBE0, with the search for lower states, in our DFT code, 6 runs (113 atoms): 25 to 37 s each on one H100.", "relaxations of the film with the guest taken out, in r²SCAN at the searches' cutoff, in our DFT code, 2 runs (112 atoms): 236 to 374 s each on 4 vCPUs (AMD EPYC 9755)."]}